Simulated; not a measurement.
{"formula": "Y4RhSn", "space_group": "C2/c", "property": "electric field gradients and quadrupole couplings", "method": {"name": "r²SCAN", "program": "dft", "known_error": "In our tests on 74 crystals, none a known magnet or with a U, 83 quadrupole couplings lay typically 10% from the measured ones, but small ones can be far off, and in four salts with nearly degenerate d orbitals Fe's Mössbauer splittings were mostly 1.6 to 3 times too large."}, "notes": ["The gradients are for atoms at rest. Vzz is the tensor's principal value of largest size. A site's number counts its element's sites in the structure's order.", "Spin–orbit coupling is left out, which can move the gradients at and beside Sn. In our tests it moved some heavy elements' by next to nothing, and Bi's in Bi₂Se₃ by over half.", "The gradients are those of the magnetic state, whose order, uneven filling of the orbitals or slight distortion can give a site a gradient or an asymmetry that the structure's symmetry forbids. Where it makes a site's atoms differ, the largest is given."], "caution": "Some of these results are doubtful; see the notes after them.", "values": {"sites": {"Y1": {"Vzz_1e21_V_per_m2": -5.66, "asymmetry": 0.38}, "Y2": {"Vzz_1e21_V_per_m2": 3.61, "asymmetry": 0.97}, "Rh": {"Vzz_1e21_V_per_m2": 7.97, "asymmetry": 0.4, "Vzz_axis": "at 29° to its shortest bond (to Y)"}, "Sn": {"Vzz_1e21_V_per_m2": 14.0, "asymmetry": 0.12}}}, "structure": {"cell": {"a": 8.954, "b": 13.604, "c": 6.134, "beta": 116.78}, "sites": [["Y", "8f", 0.1134, 0.1766, 0.0749], ["Y", "8f", 0.2184, 0.4318, 0.3281], ["Rh", "4e", 0, 0.0008, 0.25], ["Sn", "4e", 0, 0.6269, 0.25]], "relaxed_in": "r²SCAN", "starting_structure": "a calculated one from the Alexandria database"}, "ground_state": {"method": "r²SCAN", "program": "dft", "energy_above_hull_meV_per_atom": 91, "magnetic_order": "ferromagnetic", "kind_of_order_is_decided_in_this_method": false}, "notes_on_the_results": {"notes": ["By Löwdin's projections, Rh's d orbitals hold 8.38 electrons, and dxy + dx²−y² − (dxz + dyz)/2 − dz² is −0.05, with z along the axis of Vzz. These counts move charge from anions to cations, so they compare only between sites with like neighbours, and to about 0.03 electron. A positive imbalance makes Vzz more positive, but uneven p orbitals, which aren't counted, often outweigh it.", "At Y1, Y2 and Sn, a coarser mesh of k-points may change the gradient by up to a quarter, or by 0.04 × 10²¹ V/m² where it is small.", "Where the asymmetry is near 1, Vzz's sign and axis say little.", "The remaining notes are on the crystal's structure and ground state.", "The magnetic order is undecided, since a rougher run with opposed spins, which are slight within the atomic spheres, ended near or below parallel spins and wasn't followed up. DFT often gives a metal weak moments that the real one lacks, so this one's may not be real."]}, "run_times": {"this_property": ["r²SCAN single point with electric field gradients, 2 runs (12 atoms, spin-polarised): 3.5 min (288 k-points) and 7.3 min (576 k-points) on 16 vCPUs (Intel Xeon).", "r²SCAN single point, 2 runs (12 atoms, 288 k-points, spin-polarised): 2.8 to 4.1 min each on 16 vCPUs (Intel Xeon).", "Together these used 4.7 vCPU-hours."]}}